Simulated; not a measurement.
{"formula": "TiPd4Au4", "space_group": "I4/mmm", "property": "Mössbauer parameters", "of": {"nucleus": "197Au"}, "method": {"name": "r²SCAN", "program": "dft", "known_error": "Those of linear gold(I) were 11 to 38% too small, and those of square-planar gold(III) up to 1.9 mm/s off, most of all where the measured one is near zero."}, "notes": ["Spin–orbit coupling is left out, which can move the gradients at and beside Au. In our tests it moved some heavy elements' by next to nothing, and Bi's in Bi₂Se₃ by over half."], "values": {"sites": {"Au": {"isomer_shift_mm_per_s": null, "quadrupole_splitting_mm_per_s": 0.81, "Vzz_1e21_V_per_m2": 7.39, "asymmetry": 0.44, "Vzz_axis": "at right angles to c (along its bonds to Au and Ti)"}}}, "structure": {"cell": {"a": 8.641, "c": 3.859}, "sites": [["Ti", "2a", 0, 0, 0], ["Pd", "8h", 0.3415, 0.3415, 0], ["Au", "8i", 0.3272, 0, 0]], "relaxed_in": "r²SCAN", "starting_structure": "a guess, made by putting other elements into another crystal's structure, and relaxing or resizing it with learned potentials"}, "ground_state": {"method": "r²SCAN", "program": "dft", "energy_above_hull_meV_per_atom": 0, "magnetic_order": "none"}, "notes_on_the_results": {"notes": ["The parameters are for atoms at rest. Velocities are for the γ ray of 77.3 keV. The splitting has the sign of eQVzz, for the ground level's tabulated quadrupole moment Q of +547 mb (Stone, IAEA, INDC(NDS)-0833, 2021).", "At Au the isomer shift comes out as +1.20 mm/s.", "By Löwdin's projections in the DFT code, Au's d orbitals hold 9.70 electrons, and dxy + dx²−y² − (dxz + dyz)/2 − dz² is +0.04, with z along the axis of Vzz. These counts move charge from anions to cations, so they compare only between sites with like neighbours, and to about 0.03 electron. A positive imbalance makes Vzz more positive, but uneven p orbitals, which aren't counted, often outweigh it.", "The isomer shift is against a source in Pt, from the density at the nucleus by a straight line that is fitted to the measured shifts of 12 sites. It misses those by nearly a fifth of their range, so the shift isn't given as a value."]}, "run_times": {"this_property": ["r²SCAN single point with electric field gradients (9 atoms, 3,000 k-points): 58 s on 4 vCPUs (Intel Xeon).", "r²SCAN single point with electric field gradients on a coarser k-mesh as a check (9 atoms, 1,296 k-points): 60 s on 4 vCPUs (Intel Xeon).", "r²SCAN single point (9 atoms, 648 k-points): 26 s on 4 vCPUs (AMD EPYC).", "Together these used 9.6 vCPU-minutes."]}}